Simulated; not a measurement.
{"material": "amorphous Al₀.₉Ca₀.₁O₁.₄₅ on 4H-SiC", "family": "amorphous insulators on GaN and silicon carbide", "design": {"channel": "4H-SiC", "host": "Al", "guest": "Ca", "share": 0.1, "nitrogen": 0}, "what": "band alignment of amorphous Al₀.₉Ca₀.₁O₁.₄₅ on 4H-SiC(0001)", "method": "The line-up is the mean of 10 stacks in r²SCAN, and the insulator's edges are the median of 6 vibrating cells in dielectric-dependent PBE0. All were quenched with the learned potential PET-MAD. The channel's edges are HSE06's, with spin–orbit coupling. The code is our DFT code, but for the channel's lattice and spin–orbit shift and the permittivity, which are VASP's. The interfaces are abrupt, with no interlayer. A stack has a gap if r²SCAN gives it over 0.3 eV at its one k-point. The others are averaged in, and the barriers are unsound if they are the majority. VASP is version 6.6.1, in our patched build r9 for the channel, and our patched build r10 for the permittivity. Stacks and cells of the glass are tested by their structures, with limits of our own, and those that fail are left out of the means. A stack fails if no chain of bonds leads through its insulator, if it holds a molecule of N₂, or if it partly crystallised. A cell of the glass fails for either of the last two reasons, and also counts as partly crystallised if neighbouring cations' bond-order vectors q₆ overlap by over 0.5 on average. One with a bond between two anions is also run in r²SCAN on 2×2×2 k-points, and fails unless it has a gap of at least 0.5 eV there. Any that fail several tests are counted under only one. The method's own check against measurements was made without these tests. PET-MAD gives forces in two ways, as the gradient of its energy and by a quicker direct prediction, which needn't agree with it. The glass alone was quenched with the gradient. The stacks, and the glasses in the method's own check against measurements, were quenched with the direct forces. On average, the middles of the stacks' films are 86% as dense as the glass. The optical permittivity is from r²SCAN in VASP.", "check_against_measurements": {"summary": "Barriers for holes were compared with 18 photoemission values from three groups, mostly of simple oxides on GaN. A change of insulator within one group's values was 0.63 eV off, against 1.03 eV for predicting no change, but among the metal oxides alone it was hardly better than predicting no change. Barriers for electrons failed the same check (1.6 eV off, no better than no change), and oxynitrides, the interface's own dipole and the other properties are unchecked.", "properties": {"barrier for holes": {"bar": "missed, with an error in a change of 0.63 eV, where 0.5 was allowed and predicting no change gives 1.03", "least_change_taken_as_resolved": "0.65 eV"}}, "failed": {"barrier for electrons": "an error in a change of 1.63 eV, against a bar of 0.50 and 1.60 for predicting no change"}}, "known_limit": "Against 12 measured cases on GaN and SiC, ten of this method's conduction edges were within about 0.8 eV, as often high as low. MgO's was about 3 eV too low, and that of an oxide of Al and Ti 1.5 eV too high. So a change in the barrier for electrons between insulators was no better than predicting none.", "caveats": ["By our own rule, a cell is partly crystallised if its cations' strongest Bragg peak is over half a perfect crystal's. Glassy ones have 0.15 to 0.4 of it, and some lie between.", "The hybrid's gaps of these glasses can miss those of real films by about 2 eV either way. Silica's is 9.9 eV against a measured 8.9 (Afanas'ev and Stesmans, 2000), and MgO's barriers on GaN are 2.3 eV for holes and 0.1 for electrons, against a measured 1.2 and 2.8 (Supardan and colleagues, 2019)."], "against_photoemission": "This very pair wasn't compared. In the check's Al₂O₃ on 4H-SiC, the insulator's conduction edge over the channel's valence edge is 0.82 eV below one group's measured value, and the barrier for holes is 0.71 eV above one group's measured value. This design may miss by another amount.", "percent_of_stacks_with_a_gap": 100.0, "channel_gap_ev": 3.137, "values": {"electron_barrier_ev": 0.857, "hole_barrier_ev": 3.145, "insulator_gap_ev": 7.139, "density_g_cm3": 2.934, "optical_permittivity": 2.705}, "standard_errors_of_sampling": {"electron_barrier_ev": 0.128, "hole_barrier_ev": 0.148, "insulator_gap_ev": 0.084, "density_g_cm3": 0.038, "optical_permittivity": 0.025}, "tests_of_the_structures": {"stacks": {"calculated": 10, "passed": 10}, "cells_of_the_glass": {"calculated": 6, "passed": 6}}, "definitions": "The barrier for holes is the channel's valence edge less the insulator's, and that for electrons is the insulator's conduction edge less the channel's. By our own rule, the glass's valence edge passes over one filled level for every 20 anions, which in oxides usually puts it 0.2 to 0.7 eV under the highest, and with nitrogen can put it further. Its conduction edge passes over up to as many empty levels that are spread over fewer than ten atoms.", "run_times": ["r²SCAN and HSE06 on the channel's crystal in our DFT code (8 atoms): 8 s on 16 vCPUs (Intel Xeon).", "melt and quench of the insulator on the channel with PET-MAD, 10 runs (295 atoms): 1,305 to 1,521 s each on 16 vCPUs (AMD EPYC).", "r²SCAN relaxation of the stack in our DFT code, 10 runs (391 atoms): 175 to 639 s each on 16 vCPUs (AMD EPYC, Intel Xeon).", "melt, quench and vibrations of the glass with PET-MAD, on its energy's gradient, 6 runs (125 atoms): 2,494 to 4,776 s each on 4 vCPUs (AMD EPYC, Intel Xeon).", "r²SCAN relaxation of the glass in our DFT code, 6 runs (125 atoms): 129 to 292 s each on 16 vCPUs (AMD EPYC, Intel Xeon).", "levels of the glass in our DFT code, once with HSE06 and twice with dielectric-dependent PBE0, 6 runs (125 atoms): 138 to 217 s each on 16 vCPUs (AMD EPYC)."]}